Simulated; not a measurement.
{"formula": "Cs4PaSe4", "space_group": "I-42m", "property": "refractive index and optical absorption", "method": {"name": "r²SCAN+rVV10 by independent particles, moved to HSE06's gap, without excitons, local fields, phonons or spin–orbit coupling", "program": "dft", "known_error": "We have no test on magnets, and in our tests on 54 other crystals with direct gaps over 1.2 eV, it missed the refractive index measured below the gap by 3% on average."}, "notes": ["Spin–orbit coupling, which is left out, splits a partly filled f shell, and may change the gap and this spectrum markedly.", "The onsets share the error of HSE06's gap. We have no test on such magnets, and in our tests on four magnetic dioxides of actinides HSE06 missed the measured gap by 0.3 eV on average.", "Coordinates of k are in the reciprocal axes of the conventional cell.", "The remaining notes are on the crystal's structure and ground state.", "Few compounds of Pa have been made, so a missing competing phase is likelier than usual.", "A partly filled 5f shell has several states in r²SCAN, and a calculation can end in one that is up to 0.1 eV per atom above the lowest, with another gap and another ranking of the magnetic orders.", "r²SCAN puts the filled 5f levels of protactinium too high and the empty ones too low, so the real gap may be much wider than r²SCAN's.", "With spin–orbit coupling a gap in r²SCAN+rVV10 is usually too narrow, so it needn't be nearer the real one than the gap without.", "r²SCAN+rVV10 can choose the wrong magnetic order, or give one to a crystal that really has none."], "caution": "Some of these results are doubtful; see the notes after them.", "structure": {"cell": {"a": 7.375, "c": 14.611}, "sites": [["Cs", "8i", 0.1937, 0.1937, 0.3554], ["Pa", "2a", 0, 0, 0], ["Se", "8i", 0.2093, 0.2093, 0.1094]], "relaxed_in": "r²SCAN+rVV10", "starting_structure": "a guess, made by putting other elements into a known structure and scaling its cell"}, "values": {"refractive_index_at_long_wavelengths": 1.88, "electronic_permittivity": 3.52, "refractive_index_at_589_nm": 1.93, "refractive_index_at_589_nm_by_polarisation": {"across c": 1.93, "along c": 1.94}, "birefringence_at_long_wavelengths": 0.011, "birefringence_at_589_nm": 0.012, "abbe_number": 20, "onset_of_direct_absorption_at_1_per_μm_eV": 2.8, "onset_above_band_gap_eV": 0.23, "onset_of_direct_absorption_at_10_per_μm_eV": 5.12, "direct_absorption_at_589_nm_per_μm": 0, "efficiency_of_an_ideal_solar_cell_0.5_μm_thick_by_direct_absorption_percent": 1.5}, "ground_state": {"method": "r²SCAN+rVV10", "program": "dft", "energy_above_hull_meV_per_atom": 87, "magnetic_order": "ferromagnetic", "kind_of_order_is_decided_in_this_method": false}, "notes_on_the_results": {"notes": ["Every transition is moved up by 1.92 eV, which makes the least direct gap 2.79 eV, as in HSE06. The band gap in HSE06 is 2.57 eV, and without a phonon or the flip of a spin nothing is absorbed between the two.", "The transition across r²SCAN+rVV10's least direct gap, at the zone-boundary point k = (0.5, 0, 0.5), is forbidden or nearly so: its Kane energy 2|p|²/m is under 0.01 eV. The first transition at that point whose mean Kane energy is 1 eV or more lies 2.51 eV higher.", "The polarisations' onsets lie close together: their spread, from where one reaches 1 per μm to where all do, is 0.03 eV.", "Up to 10 eV, the mean ε₂, smoothed by 0.1 eV, has peaks of 0.76 at 4.7 eV, 3.9 at 5.3 eV, 4.4 at 6.7 eV and 5.7 at 7.5 eV.", "Sunlight (AM1.5G) offers 5.3 mA/cm² above the band gap of 2.57 eV, of which a film 500 nm thick on a mirror, with no reflection at its front, absorbs 0.7 by direct transitions. With only the radiative loss of a perfect absorber with that gap, a film's efficiency would be 1.5%. That is as uncertain as the absorption near the edge.", "The shift exceeds the gap that it corrects, so the strength of the absorption near the edge is uncertain. Where that absorption is strong, the index is uncertain too, even at long wavelengths. In a magnet one shift for all transitions is crude, and those within an ion's own shell, which colour many such crystals, are missing. With Pa, spin–orbit coupling could lower the edge by anything from almost nothing to about 1.2 eV, and no value from this spectrum is corrected for that. If p, d or f levels of Pa form a band edge, spin–orbit coupling mixes them, which can brighten a weak or forbidden transition, though not one that parity forbids. r²SCAN+rVV10 misplaces the f levels of Pa, so the transitions from or to them are unreliable.", "The remaining notes are on the crystal's structure and ground state.", "The ground state's moments on protactinium are the spins alone, without the orbital moments that spin–orbit coupling brings. The real moments on protactinium, and their order, may be quite different, or they may vanish.", "The magnetic order is undecided, since the lowest states are too close to rank with confidence. The spins lie 7.4 Å or more apart and hardly couple, so they would be paramagnetic at all but the lowest temperatures."]}, "run_times": {"this_property": ["HSE06 single point with band energies, 2 runs (9 atoms, 16 k-points, bands at 5 k-points, spin-polarised): 3.2 to 3.7 min each on 16 vCPUs (Intel Xeon).", "PBEsol+U single point, 2 runs (9 atoms, 9 k-points, spin-polarised): 15 to 17 s each on 4 vCPUs (Intel Xeon).", "PBEsol+U search for the lowest filling of the orbitals (9 atoms, 9 k-points, spin-polarised, light settings): 12 s on 4 vCPUs (Intel Xeon).", "r²SCAN+rVV10 single point with independent-particle optics (9 atoms, 128 k-points, 78 empty bands, k·p interpolation between the k-points, spin-polarised): 40 min on 4 vCPUs (Intel Xeon).", "r²SCAN+rVV10 single point with independent-particle optics (9 atoms, 128 k-points, 1 k-point for the optics, 29 empty bands, spin-polarised): 56 s on 16 vCPUs (Intel Xeon).", "Together these used 4.8 vCPU-hours."]}}